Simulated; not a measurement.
{"formula": "C28H24Cd2N6O12", "space_group": "P-1", "property": "Bader charges", "method": {"name": "r²SCAN+rVV10, with Bader's analysis of the density", "program": "our DFT code", "known_error": "In our tests on over 100 crystals, our DFT code's and VASP's mean charges of an element differed by 0.01 e in the median, and by about 0.3 e at most, in perchlorates, where our DFT code's match a calculation with all the electrons."}, "notes": ["Sites are numbered by element in the order of the structure's list, and are given only where an element's atoms differ by 0.05 e or more.", "A Bader charge is not an oxidation state: in a salt it's usually smaller, and in an alloy it also counts how the atoms share the space.", "Our own script averages the atoms' charges, and gives any maximum of the density on a bond between two like atoms of a non-metal or metalloid to those atoms.", "The remaining notes are on the crystal's structure and ground state.", "The gap in r²SCAN+rVV10 is typically 20 to 30% too narrow, by our tests."], "values": {"mean_charges_e": {"N": -0.59, "H": 0.18, "Cd": 1.39, "C": 0.27, "O": -0.92}, "charges_of_unlike_sites_e": {"N1": -1.32, "N2": 0.88, "N3": -1.32, "H1": 0.12, "H2": 0.09, "H3": 0.63, "H4": 0.11, "H5": 0.08, "H6": 0.06, "H7": 0.08, "H8": 0.06, "H9": 0.64, "H10": 0.08, "H11": 0.03, "H12": 0.12, "C1": 0.0, "C2": 0.54, "C3": -0.04, "C4": -0.03, "C5": 0.53, "C6": 0.6, "C7": -0.01, "C8": -0.03, "C9": 0.0, "C10": 0.59, "C11": 1.7, "C12": -0.03, "C13": -0.01, "C14": -0.02, "O1": -0.58, "O2": -0.61, "O3": -1.25, "O4": -0.53, "O5": -1.27, "O6": -1.27}, "mean_basin_volumes_Å3": {"N": 11.0, "H": 5.2, "Cd": 14.7, "C": 9.7, "O": 15.7}}, "structure": {"cell": {"a": 7.646, "b": 9.205, "c": 11.159, "alpha": 102.71, "beta": 105.83, "gamma": 105.81}, "sites": [["N", "2i", 0.0431, 0.2803, 0.2762], ["N", "2i", 0.1097, 0.3842, 0.6834], ["N", "2i", 0.2228, 0.0212, 0.7953], ["H", "2i", 0.0805, 0.7813, 0.1607], ["H", "2i", 0.1627, 0.4598, 0.0129], ["H", "2i", 0.2431, 0.6269, 0.6139], ["H", "2i", 0.2614, 0.4782, 0.4155], ["H", "2i", 0.3245, 0.052, 0.2243], ["H", "2i", 0.3465, 0.6053, 0.2546], ["H", "2i", 0.3567, 0.2153, 0.7505], ["H", "2i", 0.3477, 0.843, 0.4011], ["H", "2i", 0.4057, 0.7418, 0.5827], ["H", "2i", 0.4477, 0.6181, 0.0159], ["H", "2i", 0.4789, 0.0165, 0.6345], ["H", "2i", 0.5094, 0.2687, 0.1617], ["Cd", "2i", 0.0549, 0.8464, 0.578], ["C", "2i", 0.0159, 0.7388, 0.9519], ["C", "2i", 0.0545, 0.8006, 0.8526], ["C", "2i", 0.1172, 0.8304, 0.0871], ["C", "2i", 0.1306, 0.4114, 0.088], ["C", "2i", 0.1952, 0.9583, 0.8901], ["C", "2i", 0.1825, 0.4203, 0.3112], ["C", "2i", 0.2308, 0.4905, 0.2198], ["C", "2i", 0.2511, 0.9787, 0.1222], ["C", "2i", 0.2937, 0.0457, 0.0253], ["C", "2i", 0.3449, 0.169, 0.8303], ["C", "2i", 0.3569, 0.1375, 0.5094], ["C", "2i", 0.428, 0.2003, 0.0591], ["C", "2i", 0.4527, 0.2624, 0.9611], ["C", "2i", 0.4931, 0.9337, 0.4413], ["O", "2i", 0.0167, 0.7498, 0.3425], ["O", "2i", 0.1456, 0.422, 0.5872], ["O", "2i", 0.1916, 0.0796, 0.5201], ["O", "2i", 0.1971, 0.4756, 0.7967], ["O", "2i", 0.2983, 0.7378, 0.6173], ["O", "2i", 0.396, 0.2423, 0.4571]], "relaxed_in": "r²SCAN+rVV10", "starting_structure": "a measured one from the Crystallography Open Database"}, "ground_state": {"method": "r²SCAN+rVV10", "program": "our DFT code", "energy_above_hull_meV_per_atom": 274, "magnetic_order": "none"}, "run_times": {"this_property": ["Our DFT code, r²SCAN+rVV10 single point with Bader charges (72 atoms, 60 k-points): 60 s on 16 vCPUs (AMD EPYC)."]}}